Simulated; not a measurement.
{"formula": "Ca8Ir2Au", "space_group": "Cm", "property": "relaxed structure and formation energy", "method": {"name": "r²SCAN", "program": "our DFT code", "known_error": "On alloys and other crystals with few anions or none in our tests, it missed measured formation enthalpies by 0.05 eV per atom and volumes by 1.5% on average. Its competing phases and elements may have used any of our builds. Put on one zero, their energies agreed within 0.13 meV per atom in nine of ten, but about one magnetic run in fifty ended in another state."}, "notes": ["A learned potential took the relaxation's first steps, and DFT finished it. No distortion of lower symmetry was looked for, except any that an order of spins or orbitals brings, so the crystal may be unstable against one.", "The values with spin–orbit coupling rest on a further run, with no atom moved. All the others leave it out. In our tests on six compounds, our DFT code and VASP differed by 0.01 eV per atom on average in the coupling's effect on the formation energy.", "The hull is built from a list of measured and predicted phases of these elements, in the same method. Most of those were relaxed by a learned potential and then loosely by DFT, which in a few left the potential's cell as it was.", "In our tests the cohesive energies of 22 transition metals missed by 0.4 eV per atom on average, and a compound carries its elements' errors in proportion.", "The states at the Fermi level are averaged over about 0.1 eV.", "A label such as Ca1 counts that element's sites, in the structure's order.", "The formation energy is relative to fcc Ca, fcc Ir and fcc Au.", "Our list of phases has no other structure of this formula, so none was compared."], "structure": {"cell": {"a": 8.825, "b": 12.912, "c": 5.914, "beta": 105.62}, "sites": [["Ca", "2a", 0, 0, 0], ["Ca", "2a", 0.2536, 0, 0.5888], ["Ca", "4b", 0.1218, 0.2684, 0.7876], ["Ca", "4b", 0.325, 0.3642, 0.3718], ["Ca", "4b", 0.424, 0.1366, 0.1936], ["Ir", "4b", 0.127, 0.1852, 0.2927], ["Au", "2a", 0.6224, 0, 0.9456]], "relaxed_in": "r²SCAN", "before_relaxation": {"source": "a calculated one from the Alexandria database", "space_group": "Cm", "cell": {"a": 8.878, "b": 13.028, "c": 5.89, "beta": 105.71}, "sites": [["Ca", "2a", 0, 0, 0], ["Ca", "2a", 0.2509, 0, 0.5907], ["Ca", "4b", 0.1205, 0.2664, 0.7898], ["Ca", "4b", 0.3235, 0.3648, 0.3732], ["Ca", "4b", 0.4228, 0.136, 0.1971], ["Ir", "4b", 0.1253, 0.1852, 0.2944], ["Au", "2a", 0.6201, 0, 0.9392]]}}, "values": {"formation_energy_eV_per_atom": -0.36, "energy_above_hull_meV_per_atom": 56, "cohesive_energy_eV_per_atom": 3.48, "band_gap_eV": 0.0, "states_at_fermi_level_per_eV_per_atom": 0.43, "unenhanced_sommerfeld_coefficient_mJ_per_K2_per_mol_of_atoms": 1.02, "density_g_per_cm3": 4.62, "volume_Å3_per_atom": 29.5, "magnetic_order": "none", "formation_energy_with_spin_orbit_eV_per_atom": -0.343, "band_gap_with_spin_orbit_eV": 0.0, "states_at_fermi_level_with_spin_orbit_per_eV_per_atom": 0.44, "dimensions_of_bonding": 3, "is_polar": true, "nearest_neighbours_Å": {"Ca–Ir": 2.86, "Ca–Au": 3.12}, "neighbours": {"Ca1 and Ca2": "2 Ir at 2.99 to 3.00 Å, 1 Au at 3.26 to 3.37 Å and 10 Ca at 3.48 to 4.05 Å", "Ca3": "2 Ir at 3.13 and 3.16 Å, 1 Au at 3.13 Å and 8 Ca at 3.51 to 3.94 Å", "Ca4 and Ca5": "2 Ir at 2.86 to 2.90 Å, 1 Au at 3.12 to 3.19 Å and 7 Ca at 3.32 to 3.69 Å", "Ir": "8 Ca at 2.86 to 3.16 Å [square antiprism]", "Au": "8 Ca at 3.12 to 3.37 Å"}, "lowest_mixture_of_other_formulas": [{"formula": "Ca3Ir", "space_group": "Pnma", "share_of_atoms": 0.606, "formation_energy_eV_per_atom": -0.327, "structure_is_from": "Alexandria"}, {"formula": "Ca5Au2", "space_group": "C2/c", "share_of_atoms": 0.212, "formation_energy_eV_per_atom": -0.573, "structure_is_from": "the Materials Project"}, {"formula": "Ca4IrAu", "space_group": "C2/c", "share_of_atoms": 0.182, "formation_energy_eV_per_atom": -0.527, "structure_is_from": "Alexandria"}], "energy_above_that_mixture_meV_per_atom": 56}, "notes_on_the_results": {"notes": ["No moments survive from a start with parallel spins."]}, "run_times": {"relaxation_and_ground_state": ["The learned potential PET-MAD, first guess at the structure, which DFT may not use (11 atoms): 14 s on 4 vCPUs (AMD EPYC).", "Our DFT code, r²SCAN single point, 2 runs (11 atoms): 23 s (96 k-points, light settings) and 39 s (30 k-points, spin-polarised) on 4 vCPUs (AMD EPYC).", "Our DFT code, r²SCAN single point, 2 runs (11 atoms): 14 s (96 k-points, spin-polarised, light settings) and 34 s (324 k-points) on 16 vCPUs (AMD EPYC).", "Our DFT code, r²SCAN relaxation (11 atoms, 135 k-points, 4 steps): 20 s on 16 vCPUs (AMD EPYC).", "Our DFT code, r²SCAN single point with band energies (11 atoms, 150 k-points, bands at 219 k-points): 39 s on 16 vCPUs (AMD EPYC).", "Our DFT code, r²SCAN single point with density of states (11 atoms, 75 k-points, 600-point k-mesh for the density of states): 31 s on 16 vCPUs (AMD EPYC).", "Our DFT code, r²SCAN+SOC single point with density of states (11 atoms, 75 k-points, 600-point k-mesh for the density of states): 86 s on 16 vCPUs (AMD EPYC).", "Together these used 65 vCPU-minutes."]}}